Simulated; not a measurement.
{"formula": "Eu2CuO4", "space_group": "I4/mmm", "property": "magnetic ground state among collinear orders", "method": {"name": "r²SCAN+U (U = 3 eV on Cu)", "program": "dft", "known_error": "It can choose the wrong order, or give one to a crystal that really has none, and on three antiferromagnets of divalent Cu in our tests, r²SCAN with a U made the strongest coupling 1.3 to 1.9 times the measured one. Its competing phases and elements may have used any of our builds. Put on one zero, their energies agreed within 0.13 meV per atom in nine of ten, but about one magnetic run in fifty ended in another state."}, "notes": ["The moments are spins alone, and a site's is that within a sphere whose radius is about 0.4 of its atom's shortest bond.", "r²SCAN puts Eu's filled 4f levels too high, which narrows the gap of a compound of divalent Eu or closes it, and its volume can be 5% too small. It also binds trivalent Eu too weakly, by about 0.6 eV for each Eu atom beyond its usual error, in our test against measurement.", "Beside the open 4f shell of trivalent Ce, Eu or Yb, the gap in r²SCAN+U usually opens at the 4f levels, and was 4 to 8 times too narrow in our tests on five oxides."], "caution": "Some of these results are doubtful; see the notes after them.", "values": {"magnetic_order": "antiferromagnetic", "kind_of_order_is_decided_in_this_method": true, "net_moment_μB_per_formula_unit": 0.0, "site_moments_μB": {"Eu": [5.95, -5.95], "Cu": [0.57, -0.57]}, "list_of_orders": [{"order": "the ground state's order (spins opposed in all of the Cu–Cu pairs at 3.89 Å, none of the Eu–Eu pairs at 3.52 Å, half at 3.67 Å and none of the Cu–Eu pairs at 4.19 Å)", "energy_meV_per_magnetic_atom": -49}, {"order": "spins opposed in all of the Cu–Cu pairs at 3.89 Å, none of the Eu–Eu pairs at 3.52 Å, half at 3.67 Å and all of the Cu–Eu pairs at 4.19 Å", "energy_meV_per_magnetic_atom": -49}, {"order": "parallel spins (no moment on Cu)", "energy_meV_per_magnetic_atom": 0}]}, "structure": {"cell": {"a": 3.893, "c": 11.911}, "sites": [["Eu", "4e", 0, 0, 0.3516], ["Cu", "2a", 0, 0, 0], ["O", "4c", 0, 0.5, 0], ["O", "4d", 0, 0.5, 0.25]], "relaxed_in": "r²SCAN+U (U = 3 eV on Cu)", "starting_structure": "a calculated one from the Materials Project"}, "measured": ["The measured magnetic order of its Cu atoms is antiferromagnetic, in a non-collinear pattern (quoted by Armitage et al., arXiv:0906.2931, 2009).", "A real order can be non-collinear, or repeat over a longer distance than any of the few arrangements that are calculated."], "ground_state": {"method": "r²SCAN+U", "program": "dft", "energy_above_hull_meV_per_atom": 0}, "notes_on_the_results": {"notes": ["By their coarse meshes of k-points, the list's energies can be several meV off.", "Its Eu has a moment of about 6 μB, which marks it as trivalent, or nearly so. The real trivalent ion has no moment in its ground state, since its orbital moment, which is left out here, cancels its spin. r²SCAN+U also puts its one empty majority-spin 4f level at or just above the Fermi level, which closes any real gap or makes it far too narrow.", "Cu spins are opposed in all of the Cu–Cu pairs at 3.89 Å and in none at 5.51 Å. Eu spins are parallel out to 3.53 Å, and opposed in half of the Eu–Eu pairs at 3.67 Å and in all at 3.89 Å. The spins form alternating (110) layers, 2.8 Å apart. The pairs of Cu spins that O bridges at over 140° are Cu–O–Cu at 3.89 Å (180°), all opposed.", "This is the lowest state found from 11 collinear starts. The list's distances and energies, per Eu or Cu atom, are from rougher runs with fewer k-points, on the structure relaxed from parallel spins. With the two compared states relaxed and with the full k-points, this state lies 50 meV per Eu or Cu atom below parallel spins. The list leaves out further states, from +3.7 up. In the list, the state at 0 is a metal.", "The electrons with a U may settle in several states, and this is the lowest that a search found in this cell."]}}